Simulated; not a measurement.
{"formula": "BaNd2MnS5", "space_group": "I4/mcm", "property": "lattice thermal conductivity", "of": {"temperature_K": 600}, "method": {"name": "the phonons' Boltzmann equation with three-phonon, four-phonon and isotope scattering but none by spins, and wave-like tunnelling between branches, on forces from r²SCAN", "program": "Our DFT code, phono3py 4.13 and FourPhonon 1.3, with our own scripts for the force constants", "known_error": "In our tests near 300 K, some in PBEsol, crystals that were too anharmonic for this method or had imaginary modes came out at 0.3 to 4 times the measured value."}, "notes": ["The forces are those of the antiferromagnetic state that was calculated, at 0 K. Heat that the spins carry is left out, and so is their scattering of phonons. That scattering would lower the lattice's part, above all where the spins are disordered. In our test at 300 K, MnF₂, MnO and MnTe, and NiO and Fe₂O₃ with a U, came out at 0.7 to 1.4 times their measured conductivities, but Cr₂O₃ at 3.4 times.", "An element's sites are numbered in the order in which the structure lists them.", "Wavevectors q are in the reciprocal axes of the conventional cell.", "Our tests of these vibrations against measurement had no crystal with a partly filled 4f shell in the core.", "The remaining notes are on the crystal's structure and ground state.", "Nd is calculated as trivalent, with its 4f electrons held in the core, so their moment and levels are left out. Its PAW file is pslibrary's, regenerated with an added f projector that was set by agreement with VASP.", "r²SCAN can choose the wrong magnetic order, or give one to a crystal that really has none."], "caution": "Some of these results are doubtful; see the notes after them.", "structure": {"cell": {"a": 7.911, "c": 13.772}, "sites": [["Ba", "4a", 0, 0, 0.25], ["Nd", "8h", 0.1618, 0.6618, 0], ["Mn", "4b", 0, 0.5, 0.25], ["S", "4c", 0, 0, 0], ["S", "16l", 0.1509, 0.6509, 0.3668]], "relaxed_in": "r²SCAN", "starting_structure": "a measured one from the Crystallography Open Database"}, "values": {"conductivity_W_per_m_K": null}, "ground_state": {"method": "r²SCAN", "program": "our DFT code", "energy_above_hull_meV_per_atom": 8, "magnetic_order_without_4f_moments": "antiferromagnetic"}, "notes_on_the_results": {"notes": ["The conductivity isn't settled, since at 600 K the calculated widths of its phonons are on average 9.1% of their frequencies, and we trust this perturbation theory only up to 8%. The fitted force constants give no imaginary phonon.", "The solution itself came to 0.74 W/(m K), as a mean over directions. That and the figures below may be far off, and count as no values. In our tests, crystals that were too anharmonic mostly came out at 0.4 to 0.9 times their measured conductivities, but CuI at 4 times. The force constants were fitted to the forces in 66 randomly displaced supercells, with Born charges found by perturbation theory in our DFT code with PBEsol+U, on the crystal as relaxed in that, with a U of 3.9 eV on Mn.", "By direction, the solution came to 0.77 W/(m K) in the plane of a and b, and 0.69 along c.", "The heat capacity is 1.70 MJ/(m³ K). In displacements as large as classical thermal motion's, the cubic forces are 26% of the harmonic ones. The strongest bonds set that figure, which says little of a loosely held atom. Over all the modes, most of which carry little heat, the phonons' widths are on average 9.1% of their frequencies. Four-phonon collisions make 17% of the scattering of those that carry the heat.", "Half of the heat is carried by phonons below 40 cm⁻¹, and nine tenths below 146, in a spectrum that reaches 404 and whose widest gap runs from 259 to 337. Half is carried by free paths of over 6.7 nm, in modes that hold 0.63% of the heat capacity. Half is carried by phonons that are faster than 2.3 km/s, and half by those that live longer than 2.9 ps. These medians follow whichever modes still carry the heat, so more scattering can raise them.", "By frequency, in steps of 25 cm⁻¹ from zero, the shares of the heat are 24, 41, 9, 8, 6, 3, 2, 1 and 1%, with 5% above 225. By branch, counted from the lowest at each wavevector, the first 6 carry 20, 26, 24, 1, 0 and 1%, and the other 48 together 27%.", "These are the 8 modes with the largest shares of the heat on this mesh of 490 wavevectors, each with its number of equivalent wavevectors, its frequency, speed and lifetime, and their joint share: branch 3 at q = (1/7, 0, 0), ×4, 27 cm⁻¹, 4.4 km/s, 8.8 ps, 6.0%; branch 2 at q = (1/7, 0, 0), ×4, 17 cm⁻¹, 2.8 km/s, 21 ps, 5.4%; branch 1 at q = (1/7, 0, 1/5), ×8, 20 cm⁻¹, 2.5 km/s, 13 ps, 4.2%; branch 3 at q = (1/7, 0, 1/5), ×8, 34 cm⁻¹, 4.2 km/s, 4.2 ps, 4.0%; branch 3 at q = (0, 0, 1/5), ×2, 23 cm⁻¹, 4.6 km/s, 14 ps, 3.7%; branch 2 at q = (1/7, 0, 1/5), ×8, 21 cm⁻¹, 2.6 km/s, 8.9 ps, 3.4%; branch 3 at q = (1/7, 1/7, 1/5), ×8, 44 cm⁻¹, 4.1 km/s, 3.1 ps, 2.6%; branch 3 at q = (1/7, 1/7, 0), ×4, 40 cm⁻¹, 4.3 km/s, 4.8 ps, 2.5%. The modes nearest Γ also stand for the longer waves that the mesh misses, so their shares, and those of the lowest frequencies, depend on the mesh. The four-phonon rates are sampled at random, so the lifetime and share of a mode that is scattered mostly that way can be far off.", "It would be 15% higher without four-phonon scattering, the same with one isotope of each element, and the same by relaxation times. Tunnelling between modes gives 38% of it, or 0.28 W/(m K), which is left out of the shares of the heat above. Our own correction for the longest sound waves, which phono3py's mesh samples poorly, gives 9% of the conductivity. In grains of 100 nm, whose walls scatter every phonon, it is 0.68 W/(m K), or 92% as much. That includes 0.28 W/(m K) of tunnelling, which was calculated again with the walls' scattering added to the modes' widths. Of the heat in those grains, tunnelling aside, half is carried below 44 cm⁻¹ and nine tenths below 159, and the lowest three branches carry 66%. With tunnelling, the conductivity within such a grain is 0.70 W/(m K) along a, 0.70 along b and 0.63 along c. Tunnelling isn't calculated again for the mean values without four-phonon scattering and with one isotope of each element, but is held at 0.28 W/(m K).", "By the fitted force constants, the lowest optical mode at Γ is 59 cm⁻¹, moving the atoms mostly along c, with 91% of its kinetic energy on Ba; and the lowest mode of the waves that double the cell, at the zone-boundary point q = (0, 0, 1), is 45 cm⁻¹, moving the atoms mostly perpendicular to c, with 62% of its kinetic energy on Nd and 22% on S (17% on S2). A mode can be low because its atoms are heavy, so these shares needn't show which atom is held most loosely.", "At 600 K its phonons are strongly damped. Heat then also shifts their frequencies, which is left out, and can change the value by a third or more. The 4f levels of Nd, which scatter phonons and hold heat in a real crystal, are left out.", "A separate calculation of its harmonic spectrum, by frozen waves, found no imaginary mode at its own wavevectors.", "The remaining notes are on the crystal's structure and ground state.", "Without a U, the gap in r²SCAN of a compound with moments on an open d shell can be several times too narrow."]}, "run_times": {"this_property": ["Drawing of randomly displaced supercells: 1 s on 4 vCPUs (Intel Xeon).", "Our DFT code, r²SCAN single point, 70 runs (spin-polarised): from 14 s (54 atoms, 4 k-points) to 2.0 min (90 atoms, 12 k-points) on 16 vCPUs, summing to 46 min.", "Our DFT code, PBEsol+U single point, 2 runs (18 atoms, spin-polarised): 15 s (3×3×3 k-mesh) and 48 s (5×5×5 k-mesh) on 4 vCPUs (AMD EPYC).", "Our DFT code, PBEsol+U relaxation (18 atoms, 3×3×3 k-mesh, spin-polarised, 6 steps): 1.7 min on 4 vCPUs (AMD EPYC).", "Our DFT code, PBEsol+U single point with band energies, 3 runs (18 atoms, 5×5×5 k-mesh, spin-polarised): from 26 s (bands at 21 k-points) to 37 s (bands at 41 k-points) on 16 vCPUs (AMD EPYC), summing to 92 s.", "Our DFT code, PBEsol+U DFPT permittivity and Born charges with their ground state (18 atoms, 75 k-points, 144-point k-mesh for the field's response in a reduced basis, spin-polarised): 6.9 min on 16 vCPUs (AMD EPYC).", "phono3py and FourPhonon, phonon Boltzmann transport with three-phonon scattering and randomly sampled four-phonon processes, after a fit of force constants to given forces (18 atoms, 490 three-phonon q-points): 5.1 min on 16 vCPUs (AMD EPYC).", "Together these used 16 vCPU-hours."]}}